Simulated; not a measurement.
{"formula": "C6H6N4NiS2", "space_group": "P2_12_12_1", "property": "magnetic ground state among collinear orders", "method": {"name": "r²SCAN+rVV10", "program": "dft", "known_error": "On insulators without a U in our tests, it told rightly whether a magnet has a net moment or is an antiferromagnet in 124 of 135, missed measured ordered moments by 0.4 μB on average, and gave an order to 9 of 22 that really have none. Its competing phases and elements may have used any of our builds. Put on one zero, their energies agreed within 0.13 meV per atom in nine of ten, but about one magnetic run in fifty ended in another state."}, "notes": ["The moments are spins alone, and a site's is that within a sphere whose radius is about 0.4 of its atom's shortest bond.", "A label such as N1 counts that element's sites, in the structure's order.", "Without a U, the gap in r²SCAN+rVV10 of a compound with moments on an open d shell can be several times too narrow."], "caution": "Some of these results are doubtful; see the notes after them.", "values": {"magnetic_order": "ferromagnetic", "kind_of_order_is_decided_in_this_method": true, "net_moment_μB_per_formula_unit": 2.0, "magnetisation_T": 0.1, "site_moments_μB": {"Ni": 1.58, "N1": 0.04, "N2": 0.04}, "list_of_orders": [{"order": "parallel spins", "energy_meV_per_magnetic_atom": 0}, {"order": "spins opposed in half of the Ni–Ni pairs at 5.58 Å, none at 5.62 Å and half at 7.08 Å", "energy_meV_per_magnetic_atom": 2.1}, {"order": "spins opposed in none of the Ni–Ni pairs at 5.58 Å, half at 5.62 Å and half at 7.08 Å", "energy_meV_per_magnetic_atom": 2.3}, {"order": "spins opposed in all of the Ni–Ni pairs at 5.58 Å, none at 5.62 Å and all at 7.08 Å", "energy_meV_per_magnetic_atom": 4.2}]}, "structure": {"cell": {"a": 8.855, "b": 8.934, "c": 11.81}, "sites": [["Ni", "4a", 0.102, 0.1624, 0.1274], ["C", "4a", 0.0439, 0.3413, 0.3559], ["C", "4a", 0.0674, 0.5685, 0.8759], ["C", "4a", 0.0772, 0.9948, 0.629], ["C", "4a", 0.194, 0.3627, 0.6317], ["C", "4a", 0.2225, 0.8035, 0.3937], ["C", "4a", 0.248, 0.487, 0.1243], ["N", "4a", 0.0017, 0.9632, 0.1332], ["N", "4a", 0.0981, 0.7643, 0.3787], ["N", "4a", 0.1938, 0.9387, 0.6328], ["N", "4a", 0.2042, 0.366, 0.1208], ["H", "4a", 0.0694, 0.642, 0.9498], ["H", "4a", 0.0852, 0.6352, 0.7996], ["H", "4a", 0.0743, 0.3676, 0.654], ["H", "4a", 0.1573, 0.4855, 0.8839], ["H", "4a", 0.2055, 0.3053, 0.5504], ["H", "4a", 0.2573, 0.3011, 0.6959], ["S", "4a", 0.1089, 0.1711, 0.3416], ["S", "4a", 0.1025, 0.147, 0.9154]], "relaxed_in": "r²SCAN+rVV10", "starting_structure": "a measured one from the Crystallography Open Database"}, "ground_state": {"method": "r²SCAN+rVV10", "program": "dft", "energy_above_hull_meV_per_atom": 266}, "notes_on_the_results": {"notes": ["By their coarse meshes of k-points, the list's energies can be several meV off.", "Its volume ends 6% smaller than in the measured structure from which it began.", "This is the lowest state found from 12 collinear starts. The list's distances and energies, per Ni, are from rougher runs with fewer k-points, on the structure relaxed from parallel spins. With the full k-points, and relaxed only where that promised a gain, the best other state lies 2.1 meV per Ni higher. The list leaves out further states, from +4.3 up."]}}